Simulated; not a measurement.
{"formula": "C18H14N2O4Zn", "space_group": "C2/c", "property": "band gap", "method": {"name": "HSE06, without phonons or spin–orbit coupling, but for the values that name the coupling", "program": "dft", "known_error": "In our tests on crystals other than halides to which it gave 4 to 6 eV, HSE06 missed 14 measured band gaps by 0.4 eV on average, nearly always too narrow, and 28 edges of absorption by as much, either way."}, "notes": ["Coordinates of k are in the reciprocal axes of the conventional cell."], "values": {"band_gap_eV": 4.7, "gap_type": "direct", "valence_top_at": "zone-boundary point k = (1, 0, 0)", "conduction_bottom_at": "zone-boundary point k = (1, 0, 0)", "least_direct_gap_eV": 4.7, "band_gap_with_spin_orbit_eV": 4.7}, "structure": {"cell": {"a": 20.093, "b": 6.247, "c": 13.754, "beta": 110.12}, "sites": [["N", "8f", 0.0535, 0.2167, 0.1853], ["H", "8f", 0.0284, 0.0028, 0.8602], ["H", "8f", 0.0401, 0.2735, 0.5812], ["H", "8f", 0.1401, 0.4187, 0.2254], ["H", "8f", 0.1638, 0.1881, 0.5936], ["H", "8f", 0.148, 0.0747, 0.8682], ["H", "8f", 0.2156, 0.1666, 0.1687], ["H", "8f", 0.2409, 0.373, 0.548], ["Zn", "4e", 0, 0.4112, 0.25], ["C", "8f", 0.026, 0.027, 0.1458], ["C", "8f", 0.0646, 0.123, 0.6134], ["C", "8f", 0.1205, 0.263, 0.1933], ["C", "8f", 0.1338, 0.0755, 0.6217], ["C", "8f", 0.1211, 0.4889, 0.9014], ["C", "8f", 0.1622, 0.1215, 0.1624], ["C", "8f", 0.1874, 0.3639, 0.9529], ["C", "8f", 0.1928, 0.1511, 0.9255], ["C", "8f", 0.245, 0.4616, 0.0276], ["O", "8f", 0.0709, 0.3868, 0.8326], ["O", "8f", 0.1174, 0.32, 0.4232]], "relaxed_in": "r²SCAN+rVV10", "starting_structure": "a measured one from the Crystallography Open Database"}, "ground_state": {"method": "r²SCAN+rVV10", "program": "dft", "energy_above_hull_meV_per_atom": 190, "band_gap_eV": 3.48, "magnetic_order": "none"}, "notes_on_the_results": {"notes": ["The conduction bands are as low at the zone-boundary point k = (0.5, 0.5, −0.5), to within 0.01 eV.", "Spin–orbit coupling doesn't change the gap in r²SCAN on this structure, and so is taken not to change HSE06's.", "The remaining notes are on the crystal's structure and ground state.", "Its volume ends 7% smaller and its cell's c ends 7% shorter than in the measured structure from which it began. The calculation leaves out thermal and zero-point expansion."]}, "run_times": {"this_property": ["HSE06 single point with band energies (78 atoms, 9 k-points, bands at 7 k-points): 33 s on 32 vCPUs (AMD EPYC).", "r²SCAN single point, 2 runs (78 atoms): 10 s (16 k-points) and 17 s (60 k-points) on 16 vCPUs (AMD EPYC).", "r²SCAN single point with band energies, 2 runs (78 atoms, 16 k-points): 24 s (bands at 45 k-points) and 35 s (bands at 60 k-points) on 16 vCPUs (AMD EPYC).", "r²SCAN+SOC single point with band energies (78 atoms, 16 k-points, with a search for the band edges over many further k-points): 37 s on 16 vCPUs (AMD EPYC).", "Together these used 50 vCPU-minutes.", "Of these, the runs added for a study of the band edges with spin–orbit coupling (methods run: r²SCAN, r²SCAN+SOC) used 33 vCPU-minutes.", "A calculation may also rest on runs that weren't added for it."]}}